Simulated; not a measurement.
{"formula": "Ca2ZnSi2O7", "space_group": "P-42_1m", "property": "refractive index and optical absorption", "method": {"name": "r²SCAN by independent particles, moved to HSE06's gap, without excitons, local fields, phonons or spin–orbit coupling", "program": "dft", "known_error": "In our tests on 54 crystals with direct gaps over 1.2 eV, it missed the refractive index measured below the gap by 3% on average, while Abbe numbers were about a quarter too high, and absorption near the edge was often only half the measured."}, "notes": ["The remaining notes are on the crystal's structure and ground state.", "The gap in r²SCAN is typically 20 to 30% too narrow, by our tests."], "values": {"refractive_index_at_long_wavelengths": 1.66, "electronic_permittivity": 2.77, "refractive_index_at_589_nm": 1.68, "birefringence_at_long_wavelengths": 0.007, "birefringence_at_589_nm": 0.007, "abbe_number": 64, "onset_of_direct_absorption_at_1_per_μm_eV": 6.34, "onset_above_band_gap_eV": 0.42, "onset_of_direct_absorption_at_10_per_μm_eV": 7.43, "direct_absorption_at_589_nm_per_μm": 0, "efficiency_of_an_ideal_solar_cell_0.5_μm_thick_by_direct_absorption_percent": 0.0}, "measured": ["The measured refractive index is 1.657, for visible light polarised along c (quoted by Fleischer et al., U.S. Geological Survey Bulletin 1627, 1984).", "The measured refractive index is 1.669, for visible light polarised in the basal plane (quoted by Fleischer et al., U.S. Geological Survey Bulletin 1627, 1984).", "An index that is measured with visible or near-infrared light lies above its long-wavelength limit, and the more so the nearer the light is to the gap.", "Measured: refractive index 1.6718 (hardystonite, at 589 nm, in the basal plane)."], "structure": {"cell": {"a": 7.81, "c": 4.991}, "sites": [["Ca", "4e", 0.1679, 0.6679, 0.4964], ["Zn", "2a", 0, 0, 0], ["Si", "4e", 0.359, 0.859, 0.066], ["O", "2c", 0, 0.5, 0.8167], ["O", "4e", 0.3585, 0.8585, 0.7459], ["O", "8f", 0.0824, 0.1852, 0.7797]], "relaxed_in": "r²SCAN", "starting_structure": "a measured one from the Crystallography Open Database"}, "ground_state": {"method": "r²SCAN", "program": "dft", "energy_above_hull_meV_per_atom": 8, "magnetic_order": "none"}, "notes_on_the_results": {"notes": ["Every transition is moved up by 1.25 eV, which makes the least direct gap 6.26 eV, as in HSE06. The band gap in HSE06 is 5.92 eV, and without phonons nothing is absorbed between the two.", "The transition across r²SCAN's least direct gap, at Γ, is allowed: its Kane energy 2|p|²/m is 1.5 eV, as a mean over polarisations (2.3 across c and 0.00 along c). That is summed over the 2 transitions within about 0.03 eV of the lowest.", "Some polarisation reaches 1 per μm at 6.30 eV, and at 6.49 eV all of them do, a spread of 0.19 eV. By axis, it is first reached at 6.30 eV across c and 6.49 eV along c.", "Up to 13 eV, the mean ε₂, smoothed, has peaks of 2.1 at 8.8 eV and 3.8 at 10.1 eV.", "The onsets share the error of HSE06's gap. In our tests on crystals other than halides to which it gave 4 to 6 eV, HSE06 missed 14 measured band gaps by 0.4 eV on average, nearly always too narrow, and 28 edges of absorption by as much, either way."]}, "run_times": {"this_property": ["HSE06 single point (24 atoms, 16 k-points): 23 s on 16 vCPUs (AMD EPYC).", "r²SCAN single point with independent-particle optics, 2 runs (24 atoms, 54 k-points): 19 s (1 k-point for the optics, 64 empty bands) and 4.3 min (88 empty bands) on 4 vCPUs (AMD EPYC).", "Together these used 25 vCPU-minutes."]}}